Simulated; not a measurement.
{"formula": "Ba5Bi2OTe", "space_group": "P4/mmm", "property": "band gap under pressure", "method": {"name": "r²SCAN+rVV10, from cells of slightly less and more volume with the shape and atoms relaxed, at 0 K", "program": "dft", "known_error": "In our tests of r²SCAN on nine mostly stiff crystals without moments, the gap's dE/d ln V was on average 1.0 eV from the measured one and its dE/dP 7 meV per GPa, though a soft crystal's error per GPa can be many times that."}, "notes": ["The remaining notes are on the crystal's structure and ground state.", "The ground state's two gaps alone don't show whether spin–orbit coupling has inverted the bands.", "Without spin–orbit coupling, the gap in r²SCAN+rVV10 of a compound of Pb, Bi or Po can be far wider than the real one, as it is in PbTe and Bi₂Te₃.", "With spin–orbit coupling a gap in r²SCAN+rVV10 is usually too narrow, unless the bands are inverted, so it needn't be nearer the real one than the gap without."], "caution": "Some of these results are doubtful; see the notes after them.", "structure": {"cell": {"a": 5.224, "c": 12.808}, "sites": [["Ba", "1a", 0, 0, 0], ["Ba", "2e", 0, 0.5, 0.5], ["Ba", "2h", 0.5, 0.5, 0.2615], ["Bi", "2g", 0, 0, 0.2948], ["O", "1d", 0.5, 0.5, 0.5], ["Te", "1c", 0.5, 0.5, 0]], "relaxed_in": "r²SCAN+rVV10", "starting_structure": "a calculated one from the Alexandria database"}, "values": {"gap_slope_with_pressure_meV_per_GPa": -47.3, "gap_slope_with_log_volume_eV": 1.63, "least_direct_gap_slope_with_log_volume_eV": 1.63, "hydrostatic_bulk_modulus_GPa": 34.6}, "ground_state": {"method": "r²SCAN+rVV10", "program": "dft", "energy_above_hull_meV_per_atom": 32, "band_gap_eV": 0.73, "band_gap_with_spin_orbit_eV": 0.21, "magnetic_order": "none"}, "notes_on_the_results": {"notes": ["With 2% less and more volume (steps of 0.02 in ln V), and the shape and atoms relaxed, the pressure changes by +0.72 and −0.66 GPa, which is a bulk modulus of 34.6 GPa. Each 1% of volume changes a by 0.31% and c by 0.37%.", "The r²SCAN+rVV10 gap changes by −34 meV when squeezed and by +32 meV when stretched, so dE/d ln V is 1.63 eV and dE/dP is −47.3 meV per GPa.", "The gap stays direct, so the least direct gap has nearly the same slope.", "Spin–orbit coupling more than halves the gap in r²SCAN+rVV10, so these values, which leave it out, may be far off."]}, "run_times": {"this_property": ["r²SCAN+rVV10 relaxation in a fixed cell, 5 runs (9 atoms, 100 k-points): from 7 s (1 step) to 14 s (4 steps) on 16 vCPUs (AMD EPYC), summing to 51 s.", "r²SCAN+rVV10 single point with band energies, 3 runs (9 atoms, 72 k-points, bands at 15 k-points): 11 to 15 s each on 4 vCPUs (AMD EPYC), summing to 38 s.", "Together these used 16 vCPU-minutes."]}}